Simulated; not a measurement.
{"formula": "Ba5Ta2O9Cl2", "space_group": "P6_3/mmc", "property": "Bader charges", "method": {"name": "r²SCAN, with Bader's analysis of the density", "program": "our DFT code", "known_error": "In our tests on over 100 crystals, our DFT code's and VASP's mean charges of an element differed by 0.01 e in the median, and by about 0.3 e at most, in perchlorates, where our DFT code's match a calculation with all the electrons."}, "notes": ["Sites are numbered by element in the order of the structure's list, and are given only where an element's atoms differ by 0.05 e or more.", "A Bader charge is not an oxidation state: in a salt it's usually smaller, and in an alloy it also counts how the atoms share the space.", "Our own script averages the atoms' charges, and gives any maximum of the density on a bond between two like atoms of a non-metal or metalloid to those atoms.", "The values leave out spin–orbit coupling.", "The remaining notes are on the crystal's structure and ground state.", "In a wide-gap oxide of Ti, V, Nb, Ta, Mo or W, the gap in r²SCAN is typically 0 to 15% below the measured edge of absorption, by our tests."], "structure": {"cell": {"a": 5.966, "c": 24.959}, "sites": [["Ba", "2c", "1/3", "2/3", 0.25], ["Ba", "4f", "1/3", "2/3", 0.0822], ["Ba", "4f", "1/3", "2/3", 0.6725], ["Ta", "4e", 0, 0, 0.1898], ["O", "6h", 0.852, 0.704, 0.25], ["O", "12k", 0.1628, 0.3256, 0.1557], ["Cl", "4f", "1/3", "2/3", 0.5473]], "relaxed_in": "r²SCAN", "starting_structure": "a measured one from the Crystallography Open Database"}, "values": {"mean_charges_e": {"Ba": 1.61, "Ta": 2.9, "O": -1.35, "Cl": -0.85}, "charges_of_unlike_sites_e": {"O1": -1.41, "O2": -1.32}, "mean_basin_volumes_Å3": {"Ba": 25.2, "Ta": 9.2, "O": 15.1, "Cl": 38.4}}, "ground_state": {"method": "r²SCAN", "program": "our DFT code", "energy_above_hull_meV_per_atom": 0, "magnetic_order": "none"}, "notes_on_the_results": {"notes": ["The basins leave out 7% of the cell, where the density is under 0.001 electrons per bohr³."]}, "run_times": {"this_property": ["Our DFT code, r²SCAN single point with Bader charges (36 atoms, 98 k-points): 24 s on 16 vCPUs (AMD EPYC)."]}}